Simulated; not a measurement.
{"step": "Ir(acac)(CO)2* → Ir(CO)2* + acac*", "covered_by": "acac*, 3 in the cell, or 1.6 a nm²", "abbreviations": {"acac": "acetylacetonate, C5H7O2"}, "face": "Ir(211)", "about": "Part of a network of reactions for the thermal atomic layer deposition of Ir on itself. The slab was cut from the crystal at rev-vdW-DF2's lattice (a = 3.859 Å), and is 8.5 Å thick, with its lowest 50% of atoms held. It has (111) terraces three atoms wide, between (100) steps. In rev-vdW-DF2's tests of this slab with Cl, CO and an adatom, a finer k-mesh than the energies' moved an energy of adsorption by up to 0.008 eV (0.4%), a wider cell (where the site was the same) by 0.009 eV (0.5%), and more held layers by 0.02 eV (1.2%), where the percentages are of those energies' mean size.", "method": "Plane-wave PAW DFT in our DFT code. rev-vdW-DF2 made the structures and vibrations, from starts that learned potentials proposed, and r²SCAN+rVV10, optB88-vdW and RPBE are single points on those structures. optB88-vdW is close kin to rev-vdW-DF2, so their agreement shows little. RPBE has no dispersion, so it binds large fragments too weakly, to the slab and to each other. A star marks what is adsorbed. Energies are electronic, with no zero-point energy unless they say so. PET-MAD ran with D3 dispersion. The slab is Ir120, with its lowest 60 atoms held, in a cell of 1.82 nm² by 27.5 Å, with a dipole correction. Its k-mesh is 2×2 shifted for structures and 2×2 shifted for energies, which are extrapolated from a Gaussian smearing of 0.2 eV. Each energy had a search for lower electronic states. rev-vdW-DF2's also tested for a magnet, and the other methods have spin only where it found one. In a bond or a structure the slab's atoms are marked (s) and the layer's (l), and z is from the slab's highest atom under the layer alone. Atoms count as bonded within 1.22 times the sum of their covalent radii plus 0.1 Å, and hollows of different stacking aren't told apart. Wavenumbers are with the slab held still, so by the reduced mass the stretch of a bond to one of its atoms is too low, by up to about half where that atom is much the lighter. The layer is held still too, so the stretch of a heavy atom's bond to one of its light atoms can be several times too low. The layer's copies are spectators, and whatever the equation names is added to them. Every structure has that same count, which stay whole on the slab but are arranged anew, and its energy is taken against the layer alone, as its own search arranged it, which needn't be the lowest way. What is added can squeeze the spectators into the rest of a small cell, which can cost more than on a wide face at this coverage. Only a metal atom that is added, bare or in a complex, may bond to spectators, and not if one of its ligands is their like. Any other bond to one counts as another species, and so as another step. Whether such a layer would form, or last at a process's temperature, isn't tested here. Each reactant and product is at its lowest found, in a cell of its own with the whole layer. But Ir(acac)(CO)2* was sought by landing the free molecule, so a lower form may lie behind a barrier. A path may pass through such a form, and the values still count from the given one.", "the_layer_alone_in_rev-vdW-DF2": {"copies_by_their_bonds": {"C to 1 Ir (×2); O to 1 Ir (×2)": 2, "C to 1 Ir (×3); O to 1 Ir (×2)": 1}}, "search": "The learned potential PET-MAD began 32 scans, tried tops in 64 further arrangements of the spectators, and refined the lowest. DFT tried 2 of its lowest paths, and a lower one may exist. Moves between sites, of the spectators too, are taken to be faster than the step.", "known_errors": ["Against 15 barriers of small molecules on Ru, Rh, Ir and NiAl, derived from measurements (three are those of functionals that match molecular beams, one of them RPBE), the mean absolute error was 0.41 eV (46% of the mean size) in rev-vdW-DF2, 0.50 (55%) in r²SCAN+rVV10, 0.35 (39%) in optB88-vdW and 0.16 (18%) in RPBE. On average rev-vdW-DF2 put the 7 from the gas 0.56 eV (77%) too low, the 5 splittings on the surface 0.29 eV (31%) too low and the 3 recombinations 0.28 eV (22%) too high. In rev-vdW-DF2, 29 differences between them of over 0.2 eV (0.87 on average) were 58% off, and 86% had the right sign. So rev-vdW-DF2 missed our pass mark (0.2 eV and 25%, with differences under 50% off and 85% right in sign). RPBE met it. Trends between faces are barely tested. No measured case had a halogen, a precursor or a large ligand, or was on Mo or a silicide.", "In all 26 whole reactions that were checked against tabulated enthalpies (of metal halides, carbonyls and RuO₄), all four methods put the way from the gaseous precursor to the film too far uphill, by a mean 1.6 to 1.9 eV a molecule (47% to 57% of the mean size). Their spread doesn't show this error, and how it's shared among the steps is unknown.", "That check is of clean faces. Among spectators only two values were checked, water's binding among O on Ru and CO's barrier to burning among O on Rh (with 0.44 of a layer, against the measured 0.5), and the mean absolute error was 0.18 eV (20% of the mean size) in rev-vdW-DF2, 0.33 (37%) in r²SCAN+rVV10, 0.18 (21%) in optB88-vdW and 0.27 (30%) in RPBE. These are too few for a pass.", "A lower arrangement may exist. A fragment that is no step's reactant has seldom had such a start.", "Of 161 random states and tops on covered faces, a search twice as long from another seed found one lower by over 0.1 eV for 29 (18%), by 1.12 eV at most, and only a higher one for 25. It found one for 1 of the 2 that had none.", "In 14 random cases with no spin in the narrower cells, VASP's r²SCAN+rVV10 gave the saddles' heights over their two ends within 0.008 eV of this program's on average (1.0% of their mean size), and 0.04 eV at worst."], "outcome": "The top is a saddle that was converged on DFT's forces, with a negative curvature along its mode. DFT relaxations from its two sides gave the structures before and after it. Those could stop at 0.05 eV/Å, so either may be a shelf and no true minimum.", "top_above_the_reactants_eV": {"covered": {"rev-vdW-DF2": 0.32, "r²SCAN+rVV10": 0.33, "optB88-vdW": 0.4, "RPBE": 0.61, "range": "0.29 eV, 70% of their mean size (0.08 eV without RPBE)"}, "clean": {"rev-vdW-DF2": 0.06, "r²SCAN+rVV10": 0.1, "optB88-vdW": 0.04, "RPBE": -0.08}}, "top_above_the_free_molecule_eV": {"covered": {"rev-vdW-DF2": -3.09, "r²SCAN+rVV10": -3.74, "optB88-vdW": -3.07, "RPBE": 0.08, "range": "3.82 eV, 153% of their mean size (0.67 eV without RPBE)", "signs": "differ, but only by RPBE's"}, "clean": {"rev-vdW-DF2": -4.3, "r²SCAN+rVV10": -4.99, "optB88-vdW": -4.21, "RPBE": -2.05}}, "rise_of_the_top_from_the_clean_face_eV": {"rev-vdW-DF2": 1.21, "r²SCAN+rVV10": 1.25, "optB88-vdW": 1.14, "RPBE": 2.13, "range": "0.99 eV, 69% of their mean size (0.11 eV without RPBE)", "signs": "agree"}, "entrance": "PET-MAD pressed the molecule through the layer onto the slab and lifted it off in several ways, and DFT relaxed only the highest point of the lowest one or two, with the height of its centre held and springs that keep its bonds from stretching far, which can raise it. A point whose layer then moved by over 0.8 Å is passed over, so the easiest way in may be lower. It lay 4.1 Å from the slab, and at -0.42 eV against the free molecule in rev-vdW-DF2. So no clear barrier over the gas was seen, but the potential may hide one further in. The layer moved by up to 0.4 Å in that relaxation, so a point further in may lie higher.", "rates": {"about": "By transition-state theory, at kT/h over the highest in free energy of the top and the two sides, with no tunnelling, diffusion or count of equivalent paths. Where two fragments meet, a constant is per site, and is to be multiplied by both coverages. The adsorbate's atoms vibrate harmonically on a rigid slab, with imaginary modes and those under 50 cm⁻¹ raised to that, which understates the entropy of what is loosely bound. They leave out the layer's own vibrations and the entropy of its arrangements. The products apart have no energy here, so no rise to them is counted.", "°C": [200, 300, 400], "forward": {"rev-vdW-DF2_zero_point_change_to_the_top_eV": -0.01, "rev-vdW-DF2_prefactor_over_the_top_at_300_°C_per_s": "1.5e+12", "log10_rate_constant_per_s": {"rev-vdW-DF2": [8.8, 9.4, 9.8], "r²SCAN+rVV10": [8.8, 9.4, 9.8], "optB88-vdW": [8.0, 8.7, 9.3], "RPBE": [5.8, 7.0, 7.7], "range": [3.0, 2.4, 2.1], "range_without_RPBE": [0.8, 0.7, 0.5]}}, "from_the_gas": {"about": "Of an ideal gas that is trapped at every collision, and then either leaves or takes this step, on 15 sites a nm². It assumes a free way to where the path begins, which may be a ready hole in the layer, so the real chance may be orders of magnitude lower.", "collisions_per_site_and_s_at_10_Pa": [4300.0, 3900.0, 3600.0], "log10_chance_per_collision_if_the_way_in_is_free": {"rev-vdW-DF2": [0.0, 0.0, 0.0], "r²SCAN+rVV10": [0.0, 0.0, 0.0], "optB88-vdW": [0.0, 0.0, 0.0], "RPBE": [-7.7, -7.5, -7.4], "range": [7.7, 7.5, 7.4], "range_without_RPBE": [0.0, 0.0, 0.0]}}}, "in_rev-vdW-DF2": {"apart": {"Ir(acac)(CO)2*": "Ir to 5 Ir; O to 1 Ir; C to 1 Ir (×2)"}, "along_the_path": {"before": {"eV_against_the_top_on_the_structures_mesh": 0.0, "parting_Ir1–O15_Å": 2.35, "bonded": "Ir to 5 Ir; C to 1 Ir (×3); O to 1 Ir"}, "top": {"eV_against_the_top_on_the_structures_mesh": 0.0, "parting_Ir1–O15_Å": 2.54, "bonded": "Ir to 5 Ir; C to 1 Ir (×3); O to 1 Ir"}, "after": {"eV_against_the_top_on_the_structures_mesh": -0.12, "parting_Ir1–O15_Å": 3.52, "bonded": "Ir to 5 Ir; C to 1 Ir (×3); O to 1 Ir"}}, "at_the_top": {"bonds_to_the_slab_Å": {"Ir1–Ir(s)": [2.67, 2.74, 2.74, 2.75, 2.89], "C6–Ir(s)": [2.24], "O7–Ir(s)": [2.0], "C8–Ir(s)": [2.18], "C16–Ir(s)": [2.05]}, "own_bonds_Å": {"C2–C6": 1.51, "C6–O7": 1.35, "C6–C8": 1.45, "C8–C10": 1.46, "C10–C11": 1.51, "C10–O15": 1.25, "Ir1–C16": 2.03, "C16–O17": 1.18, "Ir1–C18": 1.85, "C18–O19": 1.16}, "bader_charge_e": -0.55, "bader_charges_e": {"Ir1": 0.39, "C2": 0.03, "C6": 0.53, "O7": -0.97, "C8": -0.14, "C10": 0.9, "C11": -0.02, "O15": -1.09, "C16": 0.81, "O17": -1.07, "C18": 0.95, "O19": -1.12}, "work_function_eV": {"the_layer_alone": 4.23, "with_it": 4.13}, "wavenumbers_cm-1": "45i 49 72 82 90 97 103 107 124 127 134 158 176 213 235 249 327 342 366 375 410 415 457 471 480 484 504 546 595 604 821 878 900 969 979 993 1004 1130 1168 1256 1323 1342 1387 1405 1409 1418 1425 1536 1793 1950 2899 2918 2990 2997 3024 3048 3056", "to_the_nearest_spectators_Å": ["H9–O(l) 2.32", "C16–O(l) 2.69", "O17–O(l) 3.09"], "structure_Å": "Ir1 0.00 0.00 0.86; C2 6.19 2.22 2.28; H3 6.99 1.89 1.60; H4 6.15 3.32 2.26; H5 6.45 1.89 3.30; C6 4.85 1.63 1.91; O7 4.82 0.27 1.88; C8 3.68 2.45 2.14; H9 3.91 3.45 2.50; C10 2.29 2.05 2.38; C11 1.32 3.16 2.70; H12 1.83 4.11 2.92; H13 0.65 3.32 1.83; H14 0.68 2.85 3.54; O15 1.90 0.87 2.30; C16 -1.37 1.22 1.74; O17 -1.49 1.69 2.81; C18 0.29 -1.30 2.15; O19 0.48 -2.12 2.95; Ir(s) 0.23 -1.22 -1.50; Ir(s) -0.30 1.49 -1.43; Ir(s) 2.11 0.57 -0.79; Ir(s) -2.00 -1.66 -0.01; Ir(s) -2.56 1.08 0.07; Ir(s) 3.99 2.39 -0.01; Ir(s) 4.50 -0.29 -0.01; O(l) 3.65 5.67 1.88; O(l) -4.01 0.70 1.56; O(l) -2.63 4.37 1.80"}}, "notes": ["Where a top lies below the reactants or the products, the barrier is only the rise to the higher of those."], "run_times": ["a search for a fragment's layers with the learned potential PET-MAD (260 atoms): 10,130 s on 16 vCPUs (AMD EPYC).", "anneals by molecular dynamics, and relaxations with a learned potential, and not DFT (162 atoms): 131 s on one shared H100.", "relaxations with a learned potential, and not DFT (162 atoms): 2 s on one shared H100.", "rev-vdW-DF2 relaxation of a slab in our DFT code, 5 runs (162 atoms): 926 to 1,694 s each on 16 vCPUs (AMD EPYC, Intel Xeon).", "rev-vdW-DF2 single point on a slab in our DFT code, with a search for lower electronic states, 4 runs (162 to 181 atoms): 196 to 2,099 s each on 16 vCPUs (AMD EPYC, Intel Xeon).", "a search for a fragment's poses with the learned potential PET-MAD (139 atoms): 2,344 s on 16 vCPUs (Intel Xeon).", "a search for a step's saddles with the learned potential PET-MAD, 2 runs (139 to 181 atoms): 1,963 to 3,976 s each on 16 vCPUs (AMD EPYC).", "a search for a fragment's poses among spectators with the learned potential PET-MAD (181 atoms): 4,509 s on 16 vCPUs (Intel Xeon).", "rev-vdW-DF2 search for a saddle and its ends in our DFT code, with the learned potential PET-MAD choosing the steps, 3 runs (181 atoms): 571 to 2,731 s each on 16 vCPUs (AMD EPYC).", "r²SCAN+rVV10 single point on a slab in our DFT code, with a search for lower electronic states, 2 runs (162 to 181 atoms): 318 to 373 s each on 16 vCPUs (AMD EPYC).", "optB88-vdW single point on a slab in our DFT code, with a search for lower electronic states, 2 runs (162 to 181 atoms): 101 to 160 s each on 16 vCPUs (AMD EPYC).", "RPBE single point on a slab in our DFT code, with a search for lower electronic states, 2 runs (162 to 181 atoms): 85 to 88 s each on 16 vCPUs (AMD EPYC).", "rev-vdW-DF2 force constants of an adsorbate by finite differences in our DFT code, 4 runs (181 atoms): 1,486 to 4,450 s each on 16 vCPUs (AMD EPYC, Intel Xeon)."]}